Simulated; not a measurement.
{"formula": "Ag5AuTe4", "space_group": "C2/m", "property": "plasma frequency and Fermi velocity", "method": {"name": "r²SCAN+rVV10", "program": "The DFT code and BoltzTraP2 26.3.1", "known_error": "In our tests on 28 metals, its plasma frequencies missed the measured ones by 13% in the median and were mostly too high, most of all in the magnets Fe and FeSn, at 1.7 and 2.6 times the measured."}, "notes": ["BoltzTraP2 interpolated the bands from 636 irreducible k-points. The sums over the Fermi surface are at 300 K, without spin–orbit coupling. The plasma frequency is Drude's, unscreened. All electrons are taken to have one mean free path λ, which isn't calculated. Correlations that make electrons heavier are left out."], "structure": {"cell": {"a": 14.543, "b": 4.174, "c": 8.559, "beta": 94.91}, "sites": [["Ag", "2a", 0, 0, 0], ["Ag", "4i", 0.362, 0, 0.5704], ["Ag", "4i", 0.4571, 0, 0.2518], ["Au", "2c", 0, 0, 0.5], ["Te", "4i", 0.1655, 0, 0.6646], ["Te", "4i", 0.3803, 0, 0.9001]], "relaxed_in": "r²SCAN+rVV10", "starting_structure": "a calculated one from the Alexandria database"}, "values": {"plasma_frequency_eV": 2.43, "rms_fermi_velocity_1e5_m_per_s": 4.41, "resistivity_times_mean_free_path_1e-16_ohm_m2": 39.1, "lowest_plasma_frequency_eV": 0.8, "highest_plasma_frequency_eV": 2.95, "resistivity_times_mean_free_path_along_best_axis_1e-16_ohm_m2": 26.3, "resistivity_times_mean_free_path_along_worst_axis_1e-16_ohm_m2": 269}, "ground_state": {"method": "r²SCAN+rVV10", "program": "dft", "energy_above_hull_meV_per_atom": 72, "magnetic_order": "none"}, "notes_on_the_results": {"notes": ["The plasma frequency is 2.95 eV along b, 2.89 at 4° from [101] and 0.80 at 23° from c, with a root mean square of 2.43. On their own k-mesh, these sums have 0.30 states per eV and atom at the Fermi level.", "The resistivity times λ is 26.3 × 10⁻¹⁶ Ω m² along b, 28.5 at 3° from [101] and 269 at 24° from c, with a harmonic mean of 39.1."]}, "run_times": {"this_property": ["r²SCAN+rVV10 single point with band energies, 5 runs (10 atoms, 200 k-points): from 12 s (bands at 320 k-points) to 62 s (bands at 636 k-points) on 16 vCPUs, summing to 2.2 min.", "BoltzTraP2, band interpolation and Boltzmann transport, 3 runs (10 atoms, 5 bands): from 2 s (91 irreducible k-points) to 4 s (636 irreducible k-points) on 4 vCPUs (AMD EPYC), summing to 8 s.", "Together these used 36 vCPU-minutes."]}}